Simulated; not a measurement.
{"property": "adsorption energy", "adsorbate": "HI", "adsorbate_name": "hydrogen iodide", "adsorbate_formula": "HI", "surface": "bare monoclinic HfO₂(-111)", "series": ["Adsorption of the hydrogen halides on bare monoclinic HfO₂(-111), changing the halogen", "Adsorption of HI on bare oxides, changing the oxide", "Adsorption of HI on monoclinic HfO₂(-111), changing how the surface is ended"], "definition": "The energy of the slab with one adsorbate, less those of the relaxed clean slab and the free adsorbate, so that a negative one means binding. It has no zero-point, thermal or spin–orbit term.", "method": "Plane-wave PAW DFT, with a dipole correction and Gaussian smearing of 0.01 eV, extrapolated to none. r²SCAN+rVV10 relaxed the slabs at a cutoff of 570 eV with the Γ point. rev-vdW-DF2, RPBE-D3, HSE06-D3 and ωB97M-V are self-consistent single points on those structures, at 510 eV (570 for ωB97M-V). D3 is the dftd3 library's, with zero damping for RPBE and Becke–Johnson damping for HSE06. The free adsorbate is in a box, at Γ. The DFT code's cutoffs are the middle of a smooth edge, and its single points have its search for lower electronic states. The slab's runs have no spin, and that with the adsorbate was tested for a magnetic state.", "slab": "The slab was cut from the bulk crystal, with 3 trilayers, of which the lowest is held. Its back is bare and relaxed. Its cell has 72 O and 36 Hf, and one adsorbate on one side, which is 0.76 per nm².", "search": "The learned potential PET-MAD with D3 proposed poses from 80 starts and 24 further moves, and a second search proposed other sites for a product. DFT took a few steps in 12 trials, and went on to relax 5. The search was for the whole molecule, and didn't look for its reactions, whose products may lie much lower. Starts were put in contact, so a barrier may lie between the gas and a structure here.", "known_errors": "Against 25 measured energies of small molecules on bare MgO, TiO₂ and ZnO, r²SCAN+rVV10 passed our check. It missed them by 0.12 eV on average (20% of their mean), always binding too strongly, and changes between like cases by 0.08 eV (23%). The other methods' errors in the energies were 9% in rev-vdW-DF2, 17% in RPBE-D3, 24% in HSE06-D3 and 19% in ωB97M-V. None of those adsorbates had I, so this case counts as unchecked. In 76 adsorptions of molecules on silicon and, less often, its oxide and nitride, mostly weak ones, the mean differences from our values corrected to CCSD(T) were 8% (0.05 eV) for r²SCAN+rVV10, 10% for rev-vdW-DF2, 12% for ωB97M-V, 15% for RPBE-D3 and 17% for HSE06-D3. In 70 random cases, two searches that were at least as thorough as this one differed by over 0.05 eV in five (by up to 1.2 eV, or about 50%), and in a sixth only one of them found a minimum with the molecule whole. So a lower structure is missed in a few per cent or more. In 25 cases, 1.3 to 2 times the area moved the energy by 0.02 eV on average (1%), and 0.19 at most. In 27 cases on nine crystalline faces, a slab half as thick again moved it by 0.01 eV on average (1%) and 0.08 at most, but on rutile TiO₂(110) the thickness moved it by up to 0.3 eV (12%).", "adsorption_energy_eV": {"r²SCAN+rVV10": -0.56, "rev-vdW-DF2": -0.47, "RPBE-D3": -0.42, "HSE06-D3": -0.65, "ωB97M-V": -0.58}, "agreement": "The 5 functionals agree on the sign. They span 0.23 eV, or 41% of r²SCAN+rVV10's value.", "lower_product_from_another_start": {"about": "So in r²SCAN+rVV10 the whole adsorbate is at best metastable. The barrier to this wasn't calculated and may be high, and other products may lie lower.", "binding": "It is split into I (bonded to the surface's Hf) and H (bonded to the surface's O). Within the adsorbate 1 I–H bond opened.", "energy_from_the_same_zero_eV": {"r²SCAN+rVV10": -2.27, "rev-vdW-DF2": -1.93, "RPBE-D3": -1.87, "HSE06-D3": -2.45, "ωB97M-V": -2.37}}, "log10_of_the_desorption_rate_per_s": {"about": "Only an estimate, which takes the binding energy for the barrier. Its prefactor of 1e15 per second is assumed, and could be off by two or three powers of ten. Each 0.1 eV of error in the energy is about another, and r²SCAN+rVV10 mostly binds too strongly, so the true rate is probably higher, and may lie outside the range. A reaction may come first.", "150 °C": {"r²SCAN+rVV10": 8, "range_over_the_functionals": [7, 10]}, "300 °C": {"r²SCAN+rVV10": 10, "range_over_the_functionals": [9, 11]}}, "in_r²SCAN+rVV10": {"geometry": {"about": "A bond here is a distance within 0.4 Å of the sum of two covalent radii, or 0.3 Å with H.", "binding": "Its I is bonded to 1 Hf of the surface.", "bonds_to_the_surface": {"adsorbate I to surface Hf (which had bonds to 6 O)": {"ang": [3.31], "bond_index_ICOBI": [null]}}, "height_of_its_lowest_I_over_the_outermost_O_ang": 1.92, "its_most_changed_bonds_free_and_adsorbed_ang": {"I–H": [[1.612, 1.624]]}, "largest_move_in_the_slab_but_for_H_ang": {"O": 0.16}, "shortest_distance_to_its_periodic_images_ang": 11.16}, "parts_of_the_energy_eV": {"straining_the_slab": 0.07, "straining_the_adsorbate": 0.0, "joining_the_two_in_those_shapes": -0.63}, "rVV10's_term_within_the_whole_eV": -0.22, "bader_charges_e": {"net_on_the_adsorbate's_atoms": 0.04, "at_its_closest_bonds_before_and_after": {"adsorbate I": [0.06, 0.11], "surface Hf (which had bonds to 6 O)": [2.69, 2.69]}}, "dipole_of_the_free_adsorbate_debye": 0.48, "shift_of_the_vacuum_level_on_adsorption_eV": -0.27, "vibrations": {"about": "Harmonic and unscaled. The slab is fixed but for atoms bonded to the adsorbate (unless 6.5 or more times as heavy as their partner), so some modes are partly the slab's. The zero-point change is with all of it fixed. The adsorbed list has only modes with over 12% of their kinetic energy on the adsorbate. Modes against the surface are rough, and those under 100 cm⁻¹ aren't listed.", "free_per_cm": [2319], "adsorbed_per_cm": [2260, 356, 252], "change_of_zero_point_energy_on_adsorption_eV": 0.04}, "structure": {"about": "In Å, from the slab's nearest atom, with z along the outward normal.", "cell_ang": [[11.87, 0.0, 0.0], [-4.945, 11.033, 0.0], [0.0, 0.0, 26.0]], "adsorbate": ["I -0.95 -2.36 1.92", "H -1.42 -3.67 2.76"], "nearest_atoms_of_the_slab": ["O 0.00 0.00 0.00", "Hf -2.09 -2.99 -1.13", "O -0.08 -2.41 -1.29", "O -2.70 -0.90 -0.58", "O -0.85 -4.73 -0.94", "O -3.29 -4.55 -0.44", "Hf 1.12 -0.75 -1.46", "Hf 1.05 -4.21 -1.46", "Hf -1.49 0.94 -0.92", "O -0.62 -7.29 0.00"]}}, "orbital_levels_from_the_vacuum_eV": {"about": "A thin slab's edges differ from a thick crystal's, and may be those of either face. An empty level within 1.2 eV of the vacuum is left out.", "r²SCAN+rVV10": {"clean_slab_over_the_whole_zone": {"highest_filled": -6.84, "lowest_empty": -2.36}, "free_adsorbate": {"highest_filled": -7.08, "lowest_empty": -1.46}, "clean_slab_on_the_mesh": {"highest_filled": -6.86, "lowest_empty": -2.3}, "with_the_adsorbate_on_the_mesh": {"highest_filled": -6.59, "lowest_empty": -2.05, "shares_of_those_on_the_adsorbate": [0.0, 0.01]}}, "HSE06": {"clean_slab_over_the_whole_zone": {"highest_filled": -7.52, "lowest_empty": -1.91}, "free_adsorbate": {"highest_filled": -7.58, "lowest_empty": -1.39}, "with_the_adsorbate_on_the_mesh": {"highest_filled": -7.28, "lowest_empty": -1.64, "shares_of_those_on_the_adsorbate": [0.0, 0.06]}}}, "runs_below": "They are those on the slab with its adsorbate, and any that ran out of memory. The references' had like inputs, and are left out with their warnings. The first steps were stopped after six on purpose, which the DFT code can call a failure.", "run_times": ["search for poses with the learned potential PET-MAD-S 1.6.0 and D3 (110 atoms): 729 s on 16 vCPUs (AMD EPYC).", "r²SCAN+rVV10 first steps from several poses in the DFT code, 4 runs (110 atoms): 402 to 452 s each on 8 vCPUs (AMD EPYC, Intel Xeon).", "r²SCAN+rVV10 relaxation, 3 runs (110 atoms): 310 to 385 s each on 8 vCPUs (Intel Xeon).", "relaxations with a learned potential, and not DFT (110 atoms): 27 s on one shared H100.", "r²SCAN+rVV10 forces at displaced structures, for vibrations, in the DFT code (110 atoms): 1,032 s on 8 vCPUs (Intel Xeon).", "r²SCAN+rVV10 single point, 3 runs (110 atoms): 419 to 682 s each on 8 vCPUs (Intel Xeon).", "rev-vdW-DF2 and RPBE single points, 2 runs (110 atoms): 65 to 160 s each on 8 vCPUs (Intel Xeon).", "HSE06 single point, 2 runs (110 atoms): 902 to 934 s each on 8 vCPUs (AMD EPYC, Intel Xeon).", "run in the DFT code that needed more memory, 2 runs: 1,225 to 2,080 s each on 8 vCPUs (AMD EPYC, Intel Xeon).", "ωB97M-V single point, 2 runs (110 atoms): 1,365 to 2,729 s each on 16 vCPUs (AMD EPYC, Intel Xeon)."]}